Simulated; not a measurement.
{"material": "amorphous Sc₀.₈Tm₀.₂O₁.₀₉N₀.₂₇ on GaN", "family": "amorphous insulators on GaN and silicon carbide", "design": {"channel": "GaN", "host": "Sc", "guest": "Tm", "share": 0.2, "nitrogen": 0.2}, "what": "one cell of amorphous Sc₀.₈Tm₀.₂O₁.₀₉N₀.₂₇", "formula": "Sc36Tm9N13O48", "method": "Quenched from the melt with the learned potential PET-MAD, which also gave the vibrations, and relaxed with its cell in r²SCAN (our DFT code). The gap with vibrations is from one snapshot, so its difference from the gap at rest is noisy. A gap is at Γ. It passes over one filled level for every 20 anions, and up to as many empty ones that are spread over fewer than ten atoms. The optical permittivity is from r²SCAN in VASP.", "check_against_measurements": {"summary": "Barriers for holes were compared with 18 photoemission values from three groups, mostly of simple oxides on GaN. A change of insulator within one group's values was 0.63 eV off, against 1.03 eV for predicting no change, but among the metal oxides alone it was hardly better than predicting no change. Barriers for electrons failed the same check (1.6 eV off, no better than no change), and oxynitrides, the interface's own dipole and the other properties are unchecked.", "properties": {"barrier for holes": {"bar": "missed, with an error in a change of 0.63 eV, where 0.5 was allowed and predicting no change gives 1.03", "least_change_taken_as_resolved": "0.65 eV"}}, "failed": {"barrier for electrons": "an error in a change of 1.63 eV, against a bar of 0.50 and 1.60 for predicting no change"}}, "known_limit": "Against 12 measured cases on GaN and SiC, ten of this method's conduction edges were within about 0.8 eV, as often high as low. MgO's was about 3 eV too low, and that of an oxide of Al and Ti 1.5 eV too high. So a change in the barrier for electrons between insulators was no better than predicting none. Where our DFT code holds a lanthanide's 4f shell in the core, it uses pslibrary's PAW files with an added f projector. That projector was set by agreement with VASP, so a repeat in VASP isn't wholly independent.", "caveats": ["The learned potential treated Tm as Lu. DFT has Tm with its 4f shell in the core, so the edges leave out any 4f levels.", "By our own rule, a cell is partly crystallised if its cations' strongest Bragg peak is over half a perfect crystal's. Glassy ones have 0.15 to 0.4 of it, and some lie between.", "The hybrid's gaps of these glasses can miss those of real films by about 2 eV either way. Silica's is 9.9 eV against a measured 8.9 (Afanas'ev and Stesmans, 2000), and MgO's barriers on GaN are 2.3 eV for holes and 0.1 for electrons, against a measured 1.2 and 2.8 (Supardan and colleagues, 2019)."], "quench_ps": 14.7, "partly_crystallised": true, "gap_ev": {"r2scan": 3.317, "hse06": 4.272, "dielectric_dependent_pbe0": 4.657, "dielectric_dependent_pbe0_with_vibrations": 4.317}, "cations": {"Sc": {"anions_around": 5.667, "median_bond_angstrom": 2.134}, "Tm": {"anions_around": 6.667, "median_bond_angstrom": 2.296}}, "largest_force_left_ev_angstrom": 0.037, "structure_from_learned_potential": {"lattice_angstrom": [[11.036, 0.0, 0.0], [0.0, 11.036, 0.0], [0.0, 0.0, 11.036]], "sites_fractional": [["Sc", 0.0531, 0.2852, 0.7593], ["O", 0.6005, 0.6253, 0.5058], ["O", 0.0578, 0.8996, 0.5633], ["Sc", 0.0733, 0.0474, 0.4396], ["Tm", 0.2261, 0.5573, 0.3244], ["O", 0.8167, 0.4186, 0.3895], ["O", 0.209, 0.0032, 0.0877], ["Sc", 0.5642, 0.2615, 0.5537], ["O", 0.2341, 0.1127, 0.3788], ["O", 0.5578, 0.8428, 0.7267], ["O", 0.2647, 0.756, 0.2408], ["O", 0.0803, 0.2432, 0.0869], ["O", 0.6308, 0.0683, 0.072], ["N", 0.9754, 0.1712, 0.3456], ["Sc", 0.6536, 0.0045, 0.4178], ["Sc", 0.5625, 0.2313, 0.0245], ["Sc", 0.4435, 0.398, 0.2794], ["O", 0.9367, 0.4119, 0.6795], ["Sc", 0.1306, 0.7754, 0.84], ["Sc", 0.5157, 0.4978, 0.824], ["O", 0.9101, 0.0015, 0.0767], ["Sc", 0.6888, 0.7403, 0.632], ["Sc", 0.8709, 0.8401, 0.9098], ["Tm", 0.3595, 0.1179, 0.2043], ["O", 0.9734, 0.6833, 0.8905], ["O", 0.8414, 0.4659, 0.9102], ["O", 0.3547, 0.5129, 0.1696], ["Sc", 0.1827, 0.7611, 0.5371], ["N", 0.0221, 0.9407, 0.8538], ["O", 0.4927, 0.3727, 0.6804], ["O", 0.744, 0.8746, 0.5255], ["O", 0.3555, 0.4163, 0.8882], ["Sc", 0.2308, 0.5285, 0.8022], ["Sc", 0.4003, 0.8043, 0.3614], ["O", 0.1074, 0.4762, 0.1842], ["Sc", 0.779, 0.0965, 0.9683], ["O", 0.1019, 0.4348, 0.9205], ["N", 0.0709, 0.4009, 0.4282], ["O", 0.7456, 0.9421, 0.2703], ["Sc", 0.6988, 0.3228, 0.2727], ["Sc", 0.6455, 0.638, 0.3188], ["O", 0.0722, 0.6573, 0.42], ["Sc", 0.1321, 0.867, 0.1909], ["Sc", 0.4391, 0.5243, 0.5454], ["Sc", 0.9205, 0.2763, 0.4897], ["Sc", 0.1018, 0.2834, 0.2678], ["O", 0.6116, 0.3937, 0.9432], ["Sc", 0.9279, 0.3445, 0.0322], ["N", 0.1402, 0.6526, 0.6842], ["O", 0.4433, 0.0808, 0.8016], ["Sc", 0.065, 0.0785, 0.9817], ["Sc", 0.8573, 0.8237, 0.1824], ["Sc", 0.1232, 0.0101, 0.7174], ["O", 0.2034, 0.379, 0.6846], ["Sc", 0.2119, 0.2938, 0.5191], ["O", 0.2839, 0.2927, 0.23], ["O", 0.0085, 0.9084, 0.318], ["O", 0.4007, 0.6063, 0.7134], ["O", 0.739, 0.2978, 0.5995], ["O", 0.6862, 0.5164, 0.7252], ["N", 0.3305, 0.8805, 0.5345], ["O", 0.8254, 0.6943, 0.3146], ["N", 0.476, 0.9901, 0.3266], ["N", 0.2636, 0.8944, 0.7943], ["N", 0.4638, 0.8732, 0.0127], ["O", 0.3337, 0.6538, 0.4605], ["N", 0.7384, 0.7746, 0.054], ["O", 0.8889, 0.5152, 0.1228], ["O", 0.3629, 0.2049, 0.5787], ["Sc", 0.8447, 0.103, 0.2346], ["N", 0.061, 0.1744, 0.5966], ["Tm", 0.3538, 0.2501, 0.7732], ["Tm", 0.7081, 0.5487, 0.0393], ["Tm", 0.7537, 0.3362, 0.795], ["O", 0.7311, 0.9546, 0.8619], ["Tm", 0.9446, 0.5342, 0.3048], ["Tm", 0.3961, 0.6921, 0.0823], ["O", 0.5683, 0.0747, 0.5685], ["O", 0.0204, 0.7497, 0.1217], ["O", 0.9168, 0.2202, 0.8844], ["O", 0.6602, 0.1794, 0.85], ["O", 0.6273, 0.4912, 0.2113], ["O", 0.5252, 0.2564, 0.2082], ["O", 0.2195, 0.6536, 0.9567], ["Sc", 0.046, 0.5892, 0.0304], ["Sc", 0.6033, 0.0318, 0.748], ["O", 0.379, 0.1902, 0.0151], ["N", 0.5235, 0.74, 0.243], ["Tm", 0.2492, 0.3694, 0.05], ["N", 0.8614, 0.6301, 0.578], ["Sc", 0.3477, 0.9931, 0.932], ["O", 0.762, 0.732, 0.7991], ["Sc", 0.0355, 0.5337, 0.5734], ["Sc", 0.7326, 0.4834, 0.5465], ["Sc", 0.8681, 0.5872, 0.7727], ["Sc", 0.3851, 0.8015, 0.6958], ["N", 0.7938, 0.2524, 0.1245], ["O", 0.5667, 0.3985, 0.434], ["O", 0.5399, 0.631, 0.9523], ["O", 0.7218, 0.1672, 0.373], ["Sc", 0.585, 0.9072, 0.1607], ["Tm", 0.9122, 0.7935, 0.4675], ["O", 0.1759, 0.156, 0.8377], ["Sc", 0.61, 0.7996, 0.9124], ["Sc", 0.3843, 0.0458, 0.4879], ["O", 0.3307, 0.423, 0.4306]]}, "structure_after_r2scan": {"lattice_angstrom": [[11.113, -0.065, 0.113], [-0.065, 11.022, 0.04], [0.113, 0.04, 10.977]], "sites_fractional": [["Sc", 0.0535, 0.285, 0.7599], ["O", 0.6006, 0.6248, 0.5045], ["O", 0.0607, 0.9006, 0.5637], ["Sc", 0.0743, 0.0499, 0.4406], ["Tm", 0.2253, 0.5539, 0.3279], ["O", 0.8182, 0.4185, 0.3873], ["O", 0.2075, 0.0002, 0.0869], ["Sc", 0.5628, 0.2618, 0.5525], ["O", 0.2377, 0.1054, 0.3813], ["O", 0.5596, 0.8424, 0.7279], ["O", 0.2663, 0.7549, 0.2423], ["O", 0.0781, 0.2433, 0.0864], ["O", 0.6248, 0.0695, 0.071], ["N", 0.9757, 0.1749, 0.3494], ["Sc", 0.6529, 0.0028, 0.418], ["Sc", 0.5576, 0.2299, 0.0195], ["Sc", 0.4458, 0.3995, 0.2759], ["O", 0.9367, 0.4077, 0.6771], ["Sc", 0.1298, 0.7743, 0.843], ["Sc", 0.516, 0.4984, 0.824], ["O", 0.9082, 0.0009, 0.0743], ["Sc", 0.6878, 0.738, 0.6328], ["Sc", 0.8695, 0.844, 0.9069], ["Tm", 0.3586, 0.118, 0.206], ["O", 0.9702, 0.6854, 0.895], ["O", 0.8417, 0.4659, 0.9076], ["O", 0.3527, 0.5108, 0.1676], ["Sc", 0.1832, 0.7616, 0.5406], ["N", 0.0247, 0.9406, 0.8542], ["O", 0.4922, 0.3748, 0.6779], ["O", 0.7445, 0.8743, 0.5261], ["O", 0.355, 0.4167, 0.8872], ["Sc", 0.2311, 0.5275, 0.8004], ["Sc", 0.4005, 0.8012, 0.3618], ["O", 0.1064, 0.4762, 0.1833], ["Sc", 0.7769, 0.0987, 0.971], ["O", 0.1014, 0.4341, 0.9199], ["N", 0.0741, 0.4047, 0.4289], ["O", 0.7449, 0.9419, 0.2682], ["Sc", 0.6993, 0.3215, 0.2717], ["Sc", 0.6463, 0.6378, 0.3166], ["O", 0.0739, 0.6624, 0.4211], ["Sc", 0.1332, 0.8633, 0.1953], ["Sc", 0.4384, 0.5246, 0.5453], ["Sc", 0.9232, 0.2805, 0.4945], ["Sc", 0.0989, 0.2883, 0.2661], ["O", 0.6109, 0.394, 0.9415], ["Sc", 0.9277, 0.3442, 0.0292], ["N", 0.1361, 0.6512, 0.688], ["O", 0.4448, 0.0818, 0.8027], ["Sc", 0.0656, 0.0773, 0.9846], ["Sc", 0.857, 0.825, 0.1796], ["Sc", 0.1268, 0.0108, 0.7177], ["O", 0.2053, 0.3791, 0.6836], ["Sc", 0.2146, 0.2937, 0.5187], ["O", 0.2807, 0.2916, 0.2333], ["O", 0.0063, 0.9142, 0.3171], ["O", 0.4002, 0.6068, 0.714], ["O", 0.7359, 0.2993, 0.5979], ["O", 0.6868, 0.5187, 0.7245], ["N", 0.3344, 0.8777, 0.5375], ["O", 0.8246, 0.6965, 0.3156], ["N", 0.4782, 0.9875, 0.3258], ["N", 0.2641, 0.8935, 0.796], ["N", 0.4639, 0.8732, 0.0129], ["O", 0.3313, 0.652, 0.4631], ["N", 0.7383, 0.7745, 0.0538], ["O", 0.8881, 0.5138, 0.1217], ["O", 0.3621, 0.2035, 0.5796], ["Sc", 0.8486, 0.103, 0.2376], ["N", 0.063, 0.1757, 0.5977], ["Tm", 0.3517, 0.2493, 0.7746], ["Tm", 0.7088, 0.55, 0.0356], ["Tm", 0.7548, 0.3366, 0.7924], ["O", 0.732, 0.9564, 0.8615], ["Tm", 0.9436, 0.5396, 0.3031], ["Tm", 0.3934, 0.69, 0.0812], ["O", 0.567, 0.075, 0.5685], ["O", 0.0224, 0.7448, 0.1295], ["O", 0.9149, 0.2208, 0.8836], ["O", 0.6604, 0.1792, 0.8507], ["O", 0.6279, 0.4903, 0.2088], ["O", 0.5224, 0.2559, 0.2063], ["O", 0.219, 0.6527, 0.9578], ["Sc", 0.0458, 0.5887, 0.0312], ["Sc", 0.6039, 0.0319, 0.7484], ["O", 0.3752, 0.1922, 0.014], ["N", 0.5232, 0.7367, 0.2427], ["Tm", 0.248, 0.3698, 0.0504], ["N", 0.8624, 0.6274, 0.5754], ["Sc", 0.3478, 0.9911, 0.9342], ["O", 0.7643, 0.7333, 0.7975], ["Sc", 0.0351, 0.5339, 0.5726], ["Sc", 0.7312, 0.4841, 0.544], ["Sc", 0.8702, 0.5899, 0.7718], ["Sc", 0.3878, 0.8009, 0.6985], ["N", 0.7957, 0.2483, 0.124], ["O", 0.5674, 0.3977, 0.4303], ["O", 0.5402, 0.6317, 0.9512], ["O", 0.7207, 0.1659, 0.3706], ["Sc", 0.5846, 0.9088, 0.1618], ["Tm", 0.9132, 0.7968, 0.4669], ["O", 0.175, 0.1567, 0.8376], ["Sc", 0.6112, 0.8013, 0.9129], ["Sc", 0.3861, 0.0436, 0.4893], ["O", 0.3336, 0.4232, 0.4303]]}, "run_times": ["r²SCAN and HSE06 on the channel's crystal in our DFT code (4 atoms): 11 s on 16 vCPUs (Intel Xeon).", "melt, quench and vibrations of the glass with PET-MAD, 6 runs (106 atoms): 1,143 to 3,669 s each on 4 vCPUs (AMD EPYC, Intel Xeon).", "r²SCAN relaxation of the glass in our DFT code, 6 runs (106 atoms): 164 to 785 s each on 16 vCPUs (AMD EPYC, Intel Xeon).", "levels of the glass in our DFT code, once with HSE06 and twice with dielectric-dependent PBE0, 6 runs (106 atoms): 257 to 452 s each on 16 vCPUs (AMD EPYC, Intel Xeon).", "melt and quench of the insulator on the channel with PET-MAD, 10 runs (292 atoms): 917 to 1,839 s each on 16 vCPUs (AMD EPYC, Intel Xeon).", "r²SCAN relaxation of the stack in our DFT code, 10 runs (382 atoms): 399 to 797 s each on 16 vCPUs (AMD EPYC, Intel Xeon)."]}